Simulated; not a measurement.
{"formula": "EuMnBi2", "space_group": "I4/mmm", "property": "magnetic ground state among collinear orders", "method": {"name": "r²SCAN+rVV10", "program": "dft", "known_error": "On metals of V to Ni other than oxides and halides in our tests, it told rightly whether a magnet has a net moment or is an antiferromagnet in 82 of 96, made strong magnets' net moments 14% too large on average, and gave moments to 13 of 22 that have no magnetic order. Its competing phases and elements may have used one too. Put on one zero, their energies agreed within 0.13 meV per atom in nine of ten, but about one magnetic run in fifty ended in another state."}, "notes": ["The moments are spins alone, and a site's is that within a sphere whose radius is about 0.4 of its atom's shortest bond.", "The values with spin–orbit coupling rest on a further run, with no atom moved and the spins started along c. All the others leave it out.", "r²SCAN can make the volume of a compound of divalent Eu 5% too small.", "Plain r²SCAN's moments in the antiferromagnetic metals that we tested were about right where the measured ones are large, but 1 to 2 μB too high where those are about 2 μB or less. Plain r²SCAN also gives moments, small or large, to many metals that have no magnetic order."], "caution": "Some of these results are doubtful; see the notes after them.", "values": {"magnetic_order": "antiferromagnetic", "kind_of_order_is_decided_in_this_method": false, "net_moment_μB_per_formula_unit": 0.0, "site_moments_μB": {"Eu": [6.89, -6.89], "Mn": [4.23, -4.23]}, "with_spin_orbit": {"sizes_of_spin_moments_μB": {"Eu": 6.87, "Mn": 4.23}}, "without_it_on_the_same_k_points": {"sizes_of_spin_moments_μB": {"Eu": 6.9, "Mn": 4.24}}, "list_of_orders": [{"order": "the ground state's order (spins opposed in all of the Mn–Mn pairs at 3.21 Å, all of the Eu–Eu pairs at 5.11 Å and all at 6.74 Å)", "energy_meV_per_magnetic_atom": -120}, {"order": "spins opposed in all of the Mn–Mn pairs at 3.21 Å, none of the Eu–Eu pairs at 5.11 Å and all at 6.74 Å", "energy_meV_per_magnetic_atom": -112}, {"order": "spins opposed in all of the Mn–Mn pairs at 3.21 Å, none of the Eu–Eu pairs at 5.11 Å and none at 6.74 Å", "energy_meV_per_magnetic_atom": -112}, {"order": "parallel spins", "energy_meV_per_magnetic_atom": 0}, {"order": "Eu opposed to Mn", "energy_meV_per_magnetic_atom": 2.4}]}, "structure": {"cell": {"a": 4.522, "c": 22.105}, "sites": [["Eu", "4e", 0, 0, 0.1152], ["Mn", "4d", 0, 0.5, 0.25], ["Bi", "4c", 0, 0.5, 0], ["Bi", "4e", 0, 0, 0.3285]], "relaxed_in": "r²SCAN+rVV10", "starting_structure": "a calculated one from the Materials Project"}, "measured": ["The measured magnetic order of its Eu atoms is antiferromagnetic, with Eu's ferromagnetic planes stacked up-up-down-down along c, at 2 K, by neutron diffraction, on a single crystal (Masuda et al., arXiv:2003.03719, 2020).", "The measured magnetic order of its Mn atoms is antiferromagnetic, k = (0,0,1) for Eu and (0,0,0) for Mn, at 3 K, by neutron diffraction, on a single crystal (Zhu et al., arXiv:2003.08346, 2020).", "A real order can be non-collinear, or repeat over a longer distance than any of the few arrangements that are calculated."], "ground_state": {"method": "r²SCAN+rVV10", "program": "dft", "energy_above_hull_meV_per_atom": 5}, "notes_on_the_results": {"notes": ["By their coarse meshes of k-points, the list's energies can be several meV off.", "The crystal lies 5 meV per atom above another structure of this formula, one built by analogy in space group P4/nmm.", "The magnetic order is undecided, since the lowest states are too close to rank with confidence. One of them has a net moment of 6.9 μB per formula unit, and the values are for another. Mn spins are opposed in all of the Mn–Mn pairs at 3.20 Å and in none at 4.52 Å. Eu spins are parallel out to 4.52 Å, and opposed in all of the Eu–Eu pairs at 5.09 Å and in none at 6.39 Å.", "This is the lowest state found from 14 collinear starts. The list's distances and energies, per Eu or Mn atom, are from rougher runs with fewer k-points, on the structure relaxed from parallel spins. With the two compared states relaxed and with the full k-points, this state lies 120 meV per Eu or Mn atom below parallel spins. The list leaves out further states, from −90 up.", "In its magnetic order, a distortion strains the crystal by up to 0.6% and shifts atoms by up to 0.02 Å, which is averaged out in the structure that is given.", "r²SCAN puts europium's filled 4f states too high, which often closes a gap. In that functional the crystal's electrons nearly fill whole bands, so the real one may well be a semiconductor.", "Spin–orbit coupling takes the ground state's density of states at the Fermi level from 0.21 to 0.15 per eV per atom."]}}